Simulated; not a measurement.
{"formula": "Sc2ZrSi2", "space_group": "P4/mbm", "property": "magnetic ground state among collinear orders", "method": {"name": "r²SCAN", "program": "dft", "known_error": "On metals with no moment on V to Ni or in an f shell in our tests, it told rightly whether a magnet has a net moment or is an antiferromagnet in 4 of 7, gave moments to 7 of 18 that have no magnetic order, and made weak magnets' moments several times too large. Its competing phases and elements may have used any of our builds. Put on one zero, their energies agreed within 0.13 meV per atom in nine of ten, but about one magnetic run in fifty ended in another state."}, "notes": ["The moments are spins alone, and a site's is that within a sphere whose radius is about 0.4 of its atom's shortest bond."], "caution": "Some of these results are doubtful; see the notes after them.", "values": {"magnetic_order": "antiferromagnetic", "kind_of_order_is_decided_in_this_method": true, "net_moment_μB_per_formula_unit": 0.0, "site_moments_μB": {"Zr": [0.27, -0.27]}, "list_of_orders": [{"order": "the ground state's order (spins opposed in none of the Zr–Zr pairs at 3.80 Å and all at 5.03 Å)", "energy_meV_per_magnetic_atom": -4.4}, {"order": "parallel spins", "energy_meV_per_magnetic_atom": 0}, {"order": "spins opposed in all of the Zr–Zr pairs at 3.80 Å and none at 5.03 Å", "energy_meV_per_magnetic_atom": 3.8}, {"order": "no moments", "energy_meV_per_magnetic_atom": 11.4}]}, "structure": {"cell": {"a": 7.116, "c": 3.782}, "sites": [["Sc", "4g", 0.1745, 0.6745, 0], ["Zr", "2b", 0, 0, 0.5], ["Si", "4h", 0.377, 0.877, 0.5]], "relaxed_in": "r²SCAN", "starting_structure": "a calculated one from the Alexandria database"}, "ground_state": {"method": "r²SCAN", "program": "dft", "energy_above_hull_meV_per_atom": 110}, "notes_on_the_results": {"notes": ["By their coarse meshes of k-points, the list's energies can be several meV off.", "Spins are parallel out to 3.78 Å, and opposed in all of the Zr–Zr pairs at 5.03 Å and in all at 6.30 Å. The spins form alternating (100) layers, 3.6 Å apart. DFT often gives a metal weak moments that the real one lacks, so this one's may not be real.", "This is the lowest state found from ten collinear starts. The list's distances and energies, per Zr, are from rougher runs with fewer k-points, on the structure relaxed from parallel spins. With the two compared states relaxed and with the full k-points, this state lies 5.3 meV per Zr below parallel spins."]}}